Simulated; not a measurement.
{"formula": "Lu2W3O12", "space_group": "C2/c", "property": "infrared spectrum", "method": {"name": "r²SCAN, from the harmonic vibrations at Γ and the Born charges", "program": "dft", "known_error": "In our tests of r²SCAN on 200 measured infrared and Raman lines of 41 crystals, half of the frequencies were within 1.6% and nine in ten within 7%, soft ones worst, but no intensity was compared with a measurement."}, "notes": ["By symmetry, the optical modes are 25Ag + 26Bg, seen in Raman spectra alone; and 24Au + 24Bu, seen in infrared spectra alone.", "Only a few kinds of bond are examined in naming a mode's motion, so it may also stretch others.", "The lines are at their harmonic, transverse frequencies. Stability away from Γ wasn't calculated. Intensities are areas, averaged over directions and for a mole of the formula as it's written. A relative one has the largest as 100, and is null where symmetry forbids the line. Brackets give the direction of the field that is absorbed. Only the main shares of the kinetic energy are given.", "The values leave out spin–orbit coupling.", "The remaining notes are on the crystal's structure and ground state.", "In a wide-gap oxide of Ti, V, Nb, Ta, Mo or W, the gap in r²SCAN is typically 0 to 15% below the measured edge of absorption, by our tests."], "values": {"infrared_active_lines": 48, "strongest_line_cm-1": 663, "its_intensity_km_per_mol": 3206, "total_intensity_km_per_mol": 13784, "highest_polar_longitudinal_frequency_cm-1": 971, "lines": [{"frequency_cm-1": 43, "symmetry": "Au (∥ b)", "relative_intensity": 0, "raman_active": false, "kinetic_energy": "W 50%, Lu 33%, O 17%"}, {"frequency_cm-1": 59, "symmetry": "Bu (⊥ b)", "relative_intensity": 0, "raman_active": false, "kinetic_energy": "W 49%, Lu 34%, O 17%"}, {"frequency_cm-1": 73, "symmetry": "Bg", "relative_intensity": null, "raman_active": true, "kinetic_energy": "W 72%, O 16%"}, {"frequency_cm-1": 79, "symmetry": "Ag", "relative_intensity": null, "raman_active": true, "kinetic_energy": "W 76%"}, {"frequency_cm-1": 81, "symmetry": "Au (∥ b)", "relative_intensity": 0, "raman_active": false, "kinetic_energy": "W 77%, O 17%"}, {"frequency_cm-1": 86, "symmetry": "Ag", "relative_intensity": null, "raman_active": true, "kinetic_energy": "W 49%, Lu 37%"}, {"frequency_cm-1": 87, "symmetry": "Bg", "relative_intensity": null, "raman_active": true, "kinetic_energy": "W 60%, O 22%, Lu 18%"}, {"frequency_cm-1": 89, "symmetry": "Bu (⊥ b)", "relative_intensity": 0, "raman_active": false, "kinetic_energy": "W 72%"}, {"frequency_cm-1": 97, "symmetry": "Au (∥ b)", "relative_intensity": 0, "raman_active": false, "kinetic_energy": "W 74%"}, {"frequency_cm-1": 101, "symmetry": "Bu (⊥ b)", "relative_intensity": 0, "raman_active": false, "kinetic_energy": "W 64%, O 29%"}, {"frequency_cm-1": 103, "symmetry": "Bg", "relative_intensity": null, "raman_active": true, "kinetic_energy": "Lu 75%, W 20%"}, {"frequency_cm-1": 107, "symmetry": "Ag", "relative_intensity": null, "raman_active": true, "kinetic_energy": "Lu 86%"}, {"frequency_cm-1": 113, "symmetry": "Bu (⊥ b)", "relative_intensity": 0, "raman_active": false, "kinetic_energy": "Lu 54%, W 30%, O 16%"}, {"frequency_cm-1": 118, "symmetry": "Au (∥ b)", "relative_intensity": 0, "raman_active": false, "kinetic_energy": "Lu 67%, W 21%"}, {"frequency_cm-1": 121, "symmetry": "Bg", "relative_intensity": null, "raman_active": true, "kinetic_energy": "Lu 54%, W 27%, O 19%"}, {"frequency_cm-1": 124, "symmetry": "Bg", "relative_intensity": null, "raman_active": true, "kinetic_energy": "Lu 79%, W 16%"}, {"frequency_cm-1": 126, "symmetry": "Ag", "relative_intensity": null, "raman_active": true, "kinetic_energy": "Lu 63%, W 28%"}, {"frequency_cm-1": 129, "symmetry": "Au (∥ b)", "relative_intensity": 0, "raman_active": false, "kinetic_energy": "Lu 76%"}, {"frequency_cm-1": 134, "symmetry": "Ag", "relative_intensity": null, "raman_active": true, "kinetic_energy": "Lu 53%, W 39%"}, {"frequency_cm-1": 140, "symmetry": "Ag", "relative_intensity": null, "raman_active": true, "kinetic_energy": "W 46%, O 29%, Lu 26%"}, {"frequency_cm-1": 152, "symmetry": "Bg", "relative_intensity": null, "raman_active": true, "kinetic_energy": "W 70%, O 25%"}, {"frequency_cm-1": 153, "symmetry": "Bu (⊥ b)", "relative_intensity": 10, "raman_active": false, "kinetic_energy": "Lu 56%, W 25%, O 19%"}, {"frequency_cm-1": 156, "symmetry": "Bg", "relative_intensity": null, "raman_active": true, "kinetic_energy": "W 59%, Lu 30%"}, {"frequency_cm-1": 157, "symmetry": "Au (∥ b)", "relative_intensity": 4, "raman_active": false, "kinetic_energy": "Lu 51%, W 30%, O 19%"}, {"frequency_cm-1": 157, "symmetry": "Bu (⊥ b)", "relative_intensity": 13, "raman_active": false, "kinetic_energy": "Lu 48%, O 28%, W 24%"}, {"frequency_cm-1": 170, "symmetry": "Ag", "relative_intensity": null, "raman_active": true, "kinetic_energy": "W 58%, O 39%"}, {"frequency_cm-1": 174, "symmetry": "Bg", "relative_intensity": null, "raman_active": true, "kinetic_energy": "O 56%, W 35%"}, {"frequency_cm-1": 178, "symmetry": "Bu (⊥ b)", "relative_intensity": 4, "raman_active": false, "kinetic_energy": "O 79%, W 18%"}, {"frequency_cm-1": 185, "symmetry": "Bg", "relative_intensity": null, "raman_active": true, "kinetic_energy": "O 54%, W 43%"}, {"frequency_cm-1": 187, "symmetry": "Bu (⊥ b)", "relative_intensity": 1, "raman_active": false, "kinetic_energy": "O 66%, W 22%"}, {"frequency_cm-1": 188, "symmetry": "Ag", "relative_intensity": null, "raman_active": true, "kinetic_energy": "O 80%"}, {"frequency_cm-1": 208, "symmetry": "Au (∥ b)", "relative_intensity": 0, "raman_active": false, "kinetic_energy": "O 90%"}, {"frequency_cm-1": 209, "symmetry": "Ag", "relative_intensity": null, "raman_active": true, "kinetic_energy": "O 91%"}, {"frequency_cm-1": 224, "symmetry": "Au (∥ b)", "relative_intensity": 0, "raman_active": false, "kinetic_energy": "O 95%"}, {"frequency_cm-1": 231, "symmetry": "Au (∥ b)", "relative_intensity": 8, "raman_active": false, "kinetic_energy": "O 84%"}, {"frequency_cm-1": 232, "symmetry": "Bu (⊥ b)", "relative_intensity": 1, "raman_active": false, "kinetic_energy": "O 95%"}, {"frequency_cm-1": 235, "symmetry": "Bg", "relative_intensity": null, "raman_active": true, "kinetic_energy": "O 89%"}, {"frequency_cm-1": 237, "symmetry": "Bg", "relative_intensity": null, "raman_active": true, "kinetic_energy": "O 93%"}, {"frequency_cm-1": 251, "symmetry": "Ag", "relative_intensity": null, "raman_active": true, "kinetic_energy": "O 83%"}, {"frequency_cm-1": 264, "symmetry": "Bu (⊥ b)", "relative_intensity": 3, "raman_active": false, "kinetic_energy": "O 92%"}, {"frequency_cm-1": 278, "symmetry": "Au (∥ b)", "relative_intensity": 13, "raman_active": false, "kinetic_energy": "O 94%"}, {"frequency_cm-1": 280, "symmetry": "Bu (⊥ b)", "relative_intensity": 4, "raman_active": false, "kinetic_energy": "O 93%"}, {"frequency_cm-1": 281, "symmetry": "Bg", "relative_intensity": null, "raman_active": true, "kinetic_energy": "O 96%"}, {"frequency_cm-1": 284, "symmetry": "Bg", "relative_intensity": null, "raman_active": true, "kinetic_energy": "O 91%"}, {"frequency_cm-1": 286, "symmetry": "Ag", "relative_intensity": null, "raman_active": true, "kinetic_energy": "O 94%"}, {"frequency_cm-1": 304, "symmetry": "Ag", "relative_intensity": null, "raman_active": true, "kinetic_energy": "O 97%"}, {"frequency_cm-1": 307, "symmetry": "Au (∥ b)", "relative_intensity": 3, "raman_active": false, "kinetic_energy": "O 98%"}, {"frequency_cm-1": 309, "symmetry": "Bg", "relative_intensity": null, "raman_active": true, "kinetic_energy": "O 91%"}, {"frequency_cm-1": 319, "symmetry": "Bu (⊥ b)", "relative_intensity": 8, "raman_active": false, "kinetic_energy": "O 96%"}, {"frequency_cm-1": 327, "symmetry": "Bu (⊥ b)", "relative_intensity": 9, "raman_active": false, "kinetic_energy": "O 95%"}, {"frequency_cm-1": 331, "symmetry": "Au (∥ b)", "relative_intensity": 0, "raman_active": false, "kinetic_energy": "O 96%"}, {"frequency_cm-1": 337, "symmetry": "Ag", "relative_intensity": null, "raman_active": true, "kinetic_energy": "O 89%"}, {"frequency_cm-1": 351, "symmetry": "Au (∥ b)", "relative_intensity": 3, "raman_active": false, "kinetic_energy": "O 93%"}, {"frequency_cm-1": 354, "symmetry": "Ag", "relative_intensity": null, "raman_active": true, "kinetic_energy": "O 92%"}, {"frequency_cm-1": 355, "symmetry": "Bg", "relative_intensity": null, "raman_active": true, "kinetic_energy": "O 91%"}, {"frequency_cm-1": 363, "symmetry": "Au (∥ b)", "relative_intensity": 3, "raman_active": false, "kinetic_energy": "O 99%"}, {"frequency_cm-1": 367, "symmetry": "Bg", "relative_intensity": null, "raman_active": true, "kinetic_energy": "O 91%"}, {"frequency_cm-1": 374, "symmetry": "Bu (⊥ b)", "relative_intensity": 5, "raman_active": false, "kinetic_energy": "O 93%"}, {"frequency_cm-1": 387, "symmetry": "Bu (⊥ b)", "relative_intensity": 7, "raman_active": false, "kinetic_energy": "O 98%"}, {"frequency_cm-1": 387, "symmetry": "Ag", "relative_intensity": null, "raman_active": true, "kinetic_energy": "O 97%"}, {"frequency_cm-1": 394, "symmetry": "Bg", "relative_intensity": null, "raman_active": true, "kinetic_energy": "O 96%"}, {"frequency_cm-1": 403, "symmetry": "Au (∥ b)", "relative_intensity": 0, "raman_active": false, "kinetic_energy": "O 98%"}, {"frequency_cm-1": 408, "symmetry": "Ag", "relative_intensity": null, "raman_active": true, "kinetic_energy": "O 97%"}, {"frequency_cm-1": 410, "symmetry": "Bu (⊥ b)", "relative_intensity": 0, "raman_active": false, "kinetic_energy": "O 96%"}, {"frequency_cm-1": 415, "symmetry": "Bg", "relative_intensity": null, "raman_active": true, "kinetic_energy": "O 98%"}, {"frequency_cm-1": 417, "symmetry": "Ag", "relative_intensity": null, "raman_active": true, "kinetic_energy": "O 99%"}, {"frequency_cm-1": 421, "symmetry": "Bg", "relative_intensity": null, "raman_active": true, "kinetic_energy": "O 98%"}, {"frequency_cm-1": 428, "symmetry": "Bu (⊥ b)", "relative_intensity": 0, "raman_active": false, "kinetic_energy": "O 98%"}, {"frequency_cm-1": 431, "symmetry": "Ag", "relative_intensity": null, "raman_active": true, "kinetic_energy": "O 98%"}, {"frequency_cm-1": 432, "symmetry": "Au (∥ b)", "relative_intensity": 7, "raman_active": false, "kinetic_energy": "O 96%"}, {"frequency_cm-1": 437, "symmetry": "Au (∥ b)", "relative_intensity": 1, "raman_active": false, "kinetic_energy": "O 97%"}, {"frequency_cm-1": 475, "symmetry": "Bu (⊥ b)", "relative_intensity": 3, "raman_active": false, "kinetic_energy": "O 95%"}, {"frequency_cm-1": 490, "symmetry": "Au (∥ b)", "relative_intensity": 6, "raman_active": false, "kinetic_energy": "O 96%"}, {"frequency_cm-1": 540, "symmetry": "Bg", "relative_intensity": null, "raman_active": true, "kinetic_energy": "O 100%"}, {"frequency_cm-1": 542, "symmetry": "Ag", "relative_intensity": null, "raman_active": true, "kinetic_energy": "O 100%"}, {"frequency_cm-1": 662, "symmetry": "Au (∥ b)", "relative_intensity": 0, "raman_active": false, "kinetic_energy": "O 87%", "motion": "stretches W–O"}, {"frequency_cm-1": 663, "symmetry": "Bu (⊥ b)", "relative_intensity": 100, "raman_active": false, "kinetic_energy": "O 87%", "motion": "stretches W–O"}, {"frequency_cm-1": 734, "symmetry": "Bu (⊥ b)", "relative_intensity": 44, "raman_active": false, "kinetic_energy": "O 87%", "motion": "stretches W–O"}, {"frequency_cm-1": 743, "symmetry": "Bg", "relative_intensity": null, "raman_active": true, "kinetic_energy": "O 95%", "motion": "stretches W–O"}, {"frequency_cm-1": 744, "symmetry": "Au (∥ b)", "relative_intensity": 29, "raman_active": false, "kinetic_energy": "O 93%", "motion": "stretches W–O"}, {"frequency_cm-1": 746, "symmetry": "Ag", "relative_intensity": null, "raman_active": true, "kinetic_energy": "O 95%", "motion": "stretches W–O"}, {"frequency_cm-1": 758, "symmetry": "Bu (⊥ b)", "relative_intensity": 20, "raman_active": false, "kinetic_energy": "O 93%", "motion": "stretches W–O"}, {"frequency_cm-1": 760, "symmetry": "Ag", "relative_intensity": null, "raman_active": true, "kinetic_energy": "O 93%", "motion": "stretches W–O"}, {"frequency_cm-1": 770, "symmetry": "Bg", "relative_intensity": null, "raman_active": true, "kinetic_energy": "O 92%", "motion": "stretches W–O"}, {"frequency_cm-1": 782, "symmetry": "Au (∥ b)", "relative_intensity": 35, "raman_active": false, "kinetic_energy": "O 91%", "motion": "stretches W–O"}, {"frequency_cm-1": 802, "symmetry": "Bg", "relative_intensity": null, "raman_active": true, "kinetic_energy": "O 90%", "motion": "stretches W–O"}, {"frequency_cm-1": 811, "symmetry": "Ag", "relative_intensity": null, "raman_active": true, "kinetic_energy": "O 91%", "motion": "stretches W–O"}, {"frequency_cm-1": 823, "symmetry": "Bu (⊥ b)", "relative_intensity": 41, "raman_active": false, "kinetic_energy": "O 92%", "motion": "stretches W–O"}, {"frequency_cm-1": 833, "symmetry": "Ag", "relative_intensity": null, "raman_active": true, "kinetic_energy": "O 91%", "motion": "stretches W–O"}, {"frequency_cm-1": 848, "symmetry": "Bg", "relative_intensity": null, "raman_active": true, "kinetic_energy": "O 90%", "motion": "stretches W–O"}, {"frequency_cm-1": 861, "symmetry": "Bu (⊥ b)", "relative_intensity": 20, "raman_active": false, "kinetic_energy": "O 91%", "motion": "stretches W–O"}, {"frequency_cm-1": 879, "symmetry": "Au (∥ b)", "relative_intensity": 0, "raman_active": false, "kinetic_energy": "O 93%", "motion": "stretches W–O"}, {"frequency_cm-1": 905, "symmetry": "Bg", "relative_intensity": null, "raman_active": true, "kinetic_energy": "O 91%", "motion": "stretches W–O"}, {"frequency_cm-1": 931, "symmetry": "Bg", "relative_intensity": null, "raman_active": true, "kinetic_energy": "O 96%", "motion": "stretches W–O"}, {"frequency_cm-1": 935, "symmetry": "Ag", "relative_intensity": null, "raman_active": true, "kinetic_energy": "O 96%", "motion": "stretches W–O"}, {"frequency_cm-1": 940, "symmetry": "Bu (⊥ b)", "relative_intensity": 2, "raman_active": false, "kinetic_energy": "O 97%", "motion": "stretches W–O"}, {"frequency_cm-1": 942, "symmetry": "Au (∥ b)", "relative_intensity": 12, "raman_active": false, "kinetic_energy": "O 95%", "motion": "stretches W–O"}, {"frequency_cm-1": 946, "symmetry": "Au (∥ b)", "relative_intensity": 4, "raman_active": false, "kinetic_energy": "O 98%", "motion": "stretches W–O"}, {"frequency_cm-1": 952, "symmetry": "Ag", "relative_intensity": null, "raman_active": true, "kinetic_energy": "O 99%", "motion": "stretches W–O"}]}, "structure": {"cell": {"a": 7.497, "b": 11.179, "c": 11.154, "beta": 109.21}, "sites": [["Lu", "8f", 0.1661, 0.1234, 0.0919], ["W", "4e", 0, 0.8699, 0.25], ["W", "8f", 0.1478, 0.3902, 0.5548], ["O", "8f", 0.0517, 0.2806, 0.4399], ["O", "8f", 0.0636, 0.4618, 0.9217], ["O", "8f", 0.1307, 0.0483, 0.4575], ["O", "8f", 0.1304, 0.2073, 0.8954], ["O", "8f", 0.1726, 0.0379, 0.7216], ["O", "8f", 0.2243, 0.3147, 0.7048]], "relaxed_in": "r²SCAN", "starting_structure": "a calculated one from the Materials Project"}, "ground_state": {"method": "r²SCAN", "program": "dft", "energy_above_hull_meV_per_atom": 0, "magnetic_order": "none"}, "notes_on_the_results": {"notes": ["The Born charges, as means over directions and each element's atoms, are 4.41 for Lu, 5.08 for W and −2.00 for O. A line's dipole needn't follow from the mean Born charges, since their principal values run from −3.95 to −0.69 for O."]}, "run_times": {"this_property": ["r²SCAN DFPT Γ-point phonons, permittivity and Born charges with their ground state (34 atoms, 24 k-points, further k-points of its own for the field's response): 3.0 min on 16 vCPUs (Intel Xeon)."]}}